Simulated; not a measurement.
{"formula": "LiMoBr6", "space_group": "C2/m", "property": "relaxed structure and formation energy", "method": {"name": "r²SCAN+U+rVV10 (U = 2.7 eV on Mo)", "program": "dft", "known_error": "On oxides and halides with a U in our tests, it missed measured formation enthalpies by 0.03 eV per atom and volumes by 2% on average. Its competing phases and elements may have used any of our builds. Put on one zero, their energies agreed within 0.13 meV per atom in nine of ten, but about one magnetic run in fifty ended in another state."}, "notes": ["The hull is built from a list of measured and predicted phases of these elements, in the same method. Most of those were relaxed by a learned potential and then loosely by DFT, which in a few left the potential's cell as it was.", "The energies of the metals with a U, and of O₂, F₂ and Cl₂, each have a shift that is fitted to measured formation enthalpies.", "A label such as Br1 counts that element's sites, in the structure's order.", "The formation energy is relative to bcc Li, Mo's fitted energy and solid Br₂.", "Our list of phases has no other structure of this formula, so none was compared.", "r²SCAN+U+rVV10 can choose the wrong magnetic order, or give one to a crystal that really has none."], "caution": "Some of these results are doubtful; see the notes after them.", "values": {"formation_energy_eV_per_atom": -0.756, "energy_above_hull_meV_per_atom": 126, "band_gap_eV": 0.32, "gap_is_direct": false, "least_direct_gap_eV": 0.36, "density_g_per_cm3": 4.39, "volume_Å3_per_atom": 27.55, "magnetic_order": "ferromagnetic", "kind_of_order_is_decided_in_this_method": true, "net_moment_μB_per_formula_unit": 1.0, "dimensions_of_bonding": 2, "is_polar": false, "nearest_neighbours_Å": {"Mo–Br": 2.47, "Li–Br": 2.6}, "neighbours": {"Li": "6 Br (4 at 2.60 and 2 at 2.93 Å) [LiBr₆ octahedron, uneven bonds, angles 87 to 93°]", "Mo": "6 Br (2 at 2.47 and 4 at 2.53 Å) [MoBr₆ octahedron]", "Br1": "1 Mo at 2.47 Å and 1 Li at 2.93 Å", "Br2": "1 Mo at 2.53 Å and 1 Li at 2.60 Å"}, "shortest_distances_of_other_pairs_Å": {"Li–Mo": 3.69}, "lowest_mixture_of_other_formulas": [{"formula": "MoBr3", "space_group": "R-3", "share_of_atoms": 0.5, "formation_energy_eV_per_atom": -0.895, "structure_is_by_analogy": true}, {"formula": "LiBr", "space_group": "Fm-3m", "share_of_atoms": 0.25, "formation_energy_eV_per_atom": -1.736, "structure_is_from": "the Materials Project"}, {"formula": "Br2", "share_of_atoms": 0.25}], "energy_above_that_mixture_meV_per_atom": 126}, "structure": {"cell": {"a": 6.573, "b": 11.08, "c": 6.498, "beta": 111.34}, "sites": [["Li", "2a", 0, 0, 0], ["Mo", "2d", 0, 0.5, 0.5], ["Br", "4i", 0.2686, 0, 0.7258], ["Br", "8j", 0.2402, 0.3388, 0.7469]], "relaxed_in": "r²SCAN+U+rVV10 (U = 2.7 eV on Mo)", "before_relaxation": {"source": "a calculated one from the Alexandria database", "space_group": "C2/m", "cell": {"a": 6.841, "b": 12.125, "c": 6.812, "beta": 114.19}, "sites": [["Li", "2a", 0, 0, 0], ["Mo", "2d", 0, 0.5, 0.5], ["Br", "4i", 0.283, 0, 0.715], ["Br", "8j", 0.2411, 0.3519, 0.7433]]}}, "notes_on_the_results": {"notes": ["DFT reaches this structure both by itself and after a learned potential has taken the relaxation's first steps. No distortion of lower symmetry was looked for, except any that an order of spins or orbitals brings, so the crystal may be unstable against one.", "Through its 6 Br, Li shares edges with 2 Mo, and corners with 2 Mo. Through its 6 Br, Mo shares edges with 2 Li, and corners with 2 Li.", "The strongest bonds, judged by their lengths, form layers, and the shortest contact between those is Br–Br at 3.76 Å.", "Occupations of the d shells' natural orbitals, out of 1 for each spin, with U = 2.7 eV on Mo: Mo, majority 0.98, 0.52 × 3, 0.49 and minority 0.45 × 2, 0.24 × 2, 0.16.", "The electrons with a U may settle in several states, and this is the lowest that a search found in this cell.", "The band gap is indirect, from a point near k = (0.33, 1, 0.03) to Γ. Both edges of the gap belong to the majority spin. The least direct gap within one spin lies at Γ. Here k is in the reciprocal axes of the conventional cell.", "The gap in r²SCAN+U+rVV10 may be too narrow, but a U on Mo or W can also open a gap in a crystal that is really a metal."]}, "run_times": {"relaxation_and_ground_state": ["The learned potential PET-MAD, first guess at the structure, which DFT may not use (8 atoms): 7 s on 4 vCPUs (AMD EPYC).", "r²SCAN+U+rVV10 single point, 19 runs (8 atoms): from 9 s (36 k-points, spin-polarised) to 18 s (96 k-points, spin-polarised, light settings) on 4 vCPUs (Intel Xeon), summing to 4.0 min.", "r²SCAN+U+rVV10 single point, 17 runs (spin-polarised): from 4 s (16 atoms, 48 k-points, light settings) to 26 s (32 atoms, 32 k-points, light settings) on 16 vCPUs, summing to 2.8 min.", "r²SCAN+U+rVV10 search for the lowest filling of the orbitals, 3 runs (8 atoms, spin-polarised, light settings): from 20 s (18 k-points) to 2.9 min (12 k-points) on 4 vCPUs (Intel Xeon), summing to 5.5 min.", "r²SCAN+U+rVV10 relaxation, 6 runs (spin-polarised): from 6 s (8 atoms, 36 k-points, 6 steps) to 23 s (16 atoms, 96 k-points, 4 steps) on 16 vCPUs, summing to 77 s.", "r²SCAN+U+rVV10 single point with band energies, 2 runs (8 atoms, 192 k-points, spin-polarised): 16 s (bands at 194 k-points) and 18 s (bands at 71 k-points) on 16 vCPUs (Intel Xeon).", "Together these used 1.9 vCPU-hours."]}}